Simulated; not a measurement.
{"step": "SiH4* → SiH3* + H*", "covered_by": "acac*, 3 in the cell, or 1.9 a nm²", "abbreviations": {"acac": "acetylacetonate, C5H7O2"}, "face": "Ru(0001)", "about": "Part of a network of reactions for the thermal atomic layer deposition of Ru on itself. The slab was cut from the crystal at rev-vdW-DF2's lattice (a = 2.711, c = 4.276 Å), and is 6.4 Å thick, with its lowest 50% of atoms held. In rev-vdW-DF2's tests of this slab with Cl, CO and an adatom, a finer k-mesh than the energies' moved an energy of adsorption by up to 0.01 eV (0.5%), a wider cell (where the site was the same) by 0.01 eV (0.6%), and more held layers by 0.07 eV (3.3%), where the percentages are of those energies' mean size.", "method": "Plane-wave PAW DFT in our DFT code. rev-vdW-DF2 made the structures and vibrations, from starts that learned potentials proposed, and r²SCAN+rVV10, optB88-vdW and RPBE are single points on those structures. optB88-vdW is close kin to rev-vdW-DF2, so their agreement shows little. RPBE has no dispersion, so it binds large fragments too weakly, to the slab and to each other. A star marks what is adsorbed. Energies are electronic, with no zero-point energy unless they say so. PET-MAD ran with D3 dispersion. The slab is Ru100, with its lowest 50 atoms held, in a cell of 1.59 nm² by 25 Å, with a dipole correction. Its k-mesh is 2×2 shifted for structures and 3×3 shifted for energies, which are extrapolated from a Gaussian smearing of 0.2 eV. Each energy had a search for lower electronic states. rev-vdW-DF2's also tested for a magnet, and the other methods have spin only where it found one. In a bond or a structure the slab's atoms are marked (s) and the layer's (l), and z is from the slab's highest atom under the layer alone. Atoms count as bonded within 1.22 times the sum of their covalent radii plus 0.1 Å, and hollows of different stacking aren't told apart. Wavenumbers are with the slab held still, so by the reduced mass the stretch of a bond to one of its atoms is too low, by up to about half where that atom is much the lighter. The layer is held still too, so the stretch of a heavy atom's bond to one of its light atoms can be several times too low. The layer's copies are spectators, and whatever the equation names is added to them. Every structure has that same count, which stay whole on the slab but are arranged anew, and its energy is taken against the layer alone, as its own search arranged it, which needn't be the lowest way. What is added can squeeze the spectators into the rest of a small cell, which can cost more than on a wide face at this coverage. Only a metal atom that is added, bare or in a complex, may bond to spectators, and not if one of its ligands is their like. Any other bond to one counts as another species, and so as another step. Whether such a layer would form, or last at a process's temperature, isn't tested here. Each reactant and product is at its lowest found, in a cell of its own with the whole layer. But SiH4* was sought by landing the free molecule, so a lower form may lie behind a barrier. A path may pass through such a form, and the values still count from the given one.", "the_layer_alone_in_rev-vdW-DF2": {"copies_by_their_bonds": {"C to 1 Ru (×2); C to 2 Ru; O to 2 Ru (×2)": 3}}, "search": "The learned potential PET-MAD began 18 scans and 40 guesses with the bonds half made, tried tops in 32 further arrangements of the spectators, and refined the lowest. DFT tried 3 of its lowest paths, and a lower one may exist. Moves between sites, of the spectators too, are taken to be faster than the step.", "known_errors": ["Against 15 barriers of small molecules on Ru, Rh, Ir and NiAl, derived from measurements (three are those of functionals that match molecular beams, one of them RPBE), the mean absolute error was 0.41 eV (46% of the mean size) in rev-vdW-DF2, 0.50 (55%) in r²SCAN+rVV10, 0.35 (39%) in optB88-vdW and 0.16 (18%) in RPBE. On average rev-vdW-DF2 put the 7 from the gas 0.56 eV (77%) too low, the 5 splittings on the surface 0.29 eV (31%) too low and the 3 recombinations 0.28 eV (22%) too high. In rev-vdW-DF2, 29 differences between them of over 0.2 eV (0.87 on average) were 58% off, and 86% had the right sign. So rev-vdW-DF2 missed our pass mark (0.2 eV and 25%, with differences under 50% off and 85% right in sign). RPBE met it. Trends between faces are barely tested. No measured case had a halogen, a precursor or a large ligand, or was on Mo or a silicide.", "That check is of clean faces. Among spectators only two values were checked, water's binding among O on Ru and CO's barrier to burning among O on Rh (with 0.44 of a layer, against the measured 0.5), and the mean absolute error was 0.18 eV (20% of the mean size) in rev-vdW-DF2, 0.33 (37%) in r²SCAN+rVV10, 0.18 (21%) in optB88-vdW and 0.27 (30%) in RPBE. These are too few for a pass.", "A lower arrangement may exist. A fragment that is no step's reactant has seldom had such a start.", "Of 161 random states and tops on covered faces, a search twice as long from another seed found one lower by over 0.1 eV for 29 (18%), by 1.12 eV at most, and only a higher one for 25. It found one for 1 of the 2 that had none.", "In 14 random cases with no spin in the narrower cells, VASP's r²SCAN+rVV10 gave the saddles' heights over their two ends within 0.008 eV of this program's on average (1.0% of their mean size), and 0.04 eV at worst."], "outcome": "The top is a saddle that was converged on DFT's forces, with a negative curvature along its mode. DFT relaxations from its two sides gave the structures before and after it. Those could stop at 0.05 eV/Å, so either may be a shelf and no true minimum.", "top_above_the_free_molecule_eV": {"covered": {"r²SCAN+rVV10": -2.99, "optB88-vdW": -2.32, "RPBE": -1.52, "signs": "agree"}}, "top_above_the_products_eV": {"covered": {"r²SCAN+rVV10": 0.41, "optB88-vdW": 0.37, "RPBE": 0.33}}, "entrance": "PET-MAD pressed the molecule through the layer onto the slab and lifted it off in several ways, and DFT relaxed only the highest point of the lowest one or two, with the height of its centre held and springs that keep its bonds from stretching far, which can raise it. A point whose layer then moved by over 0.8 Å is passed over, so the easiest way in may be lower. It lay 5.3 Å from the slab, and at -0.09 eV against the free molecule in rev-vdW-DF2. So no clear barrier over the gas was seen, but the potential may hide one further in.", "rates": {"about": "By transition-state theory, at kT/h over the highest in free energy of the top and the two sides, with no tunnelling, diffusion or count of equivalent paths. Where two fragments meet, a constant is per site, and is to be multiplied by both coverages. The adsorbate's atoms vibrate harmonically on a rigid slab, with imaginary modes and those under 50 cm⁻¹ raised to that, which understates the entropy of what is loosely bound. They leave out the layer's own vibrations and the entropy of its arrangements. The reactants apart have no energy here, so no rise to them is counted.", "°C": [200, 300, 400], "backward": {"rev-vdW-DF2_zero_point_change_to_the_top_eV": 0.0, "rev-vdW-DF2_prefactor_over_the_top_at_300_°C_per_s": "8.1e+12", "log10_rate_constant_per_s": {"rev-vdW-DF2": [8.5, 9.3, 9.9], "r²SCAN+rVV10": [8.4, 9.2, 9.8], "optB88-vdW": [8.9, 9.6, 10.1], "RPBE": [9.3, 10.0, 10.5], "range": [0.9, 0.8, 0.7], "range_without_RPBE": [0.5, 0.4, 0.3]}}}, "in_rev-vdW-DF2": {"apart": {"H*": "H to 3 Ru", "SiH3*": "Si to 3 Ru; H to 1 Ru (×2)"}, "along_the_path": {"before": {"eV_against_the_top_on_the_structures_mesh": -0.01, "parting_Si1–H3_Å": 1.89, "bonded": "Si to 3 Ru; H to 1 Ru (×3)"}, "top": {"eV_against_the_top_on_the_structures_mesh": 0.0, "parting_Si1–H3_Å": 2.14, "bonded": "Si to 3 Ru; H to 1 Ru (×3)"}, "after": {"eV_against_the_top_on_the_structures_mesh": -0.12, "parting_Si1–H3_Å": 2.81, "bonded": "Si to 3 Ru; H to 3 Ru; H to 1 Ru (×2)"}}, "at_the_top": {"bonds_to_the_slab_Å": {"Si1–Ru(s)": [2.33, 2.36, 2.38], "H3–Ru(s)": [1.64], "H4–Ru(s)": [1.69], "H5–Ru(s)": [1.68]}, "own_bonds_Å": {"Si1–H2": 1.49, "Si1–H4": 1.84, "Si1–H5": 1.87}, "bader_charge_e": 0.17, "bader_charges_e": {"Si1": 1.57, "H2": -0.64, "H3": -0.16, "H4": -0.33, "H5": -0.29}, "work_function_eV": {"the_layer_alone": 4.08, "with_it": 4.02}, "wavenumbers_cm-1": "222i 183 238 316 352 363 378 526 572 712 757 1711 1762 1908 2129", "to_the_nearest_spectators_Å": ["H4–H(l) 2.16", "Si1–O(l) 3.37", "Si1–H(l) 4.00"], "structure_Å": "Si1 0.00 0.00 1.62; H2 0.02 0.09 3.12; H3 -0.26 2.12 1.48; H4 -1.46 -1.13 1.64; H5 1.55 -1.04 1.61; Ru(s) -1.46 -0.89 -0.03; Ru(s) -0.08 1.60 -0.06; Ru(s) 1.38 -0.91 -0.05; H(l) -3.59 -0.82 1.85; O(l) 2.86 1.74 1.96; H(l) -3.39 1.94 2.49"}}, "notes": ["In rev-vdW-DF2 the minimum just before the top lies 1.75 eV below the lowest state that the reactant's own search found, so no energy or rate is taken from that state.", "Some of the clean face's values are from a cell of another width."], "run_times": ["a search for a fragment's layers with the learned potential PET-MAD (226 atoms): 8,138 s on 16 vCPUs (AMD EPYC).", "anneals by molecular dynamics, and relaxations with a learned potential, and not DFT (142 atoms): 126 s on one shared H100.", "relaxations with a learned potential, and not DFT (142 atoms): 2 s on one shared H100.", "rev-vdW-DF2 relaxation of a slab in our DFT code, 4 runs (142 atoms): 191 to 346 s each on 16 vCPUs (AMD EPYC, Intel Xeon).", "rev-vdW-DF2 single point on a slab in our DFT code, with a search for lower electronic states, 4 runs (142 to 147 atoms): 81 to 1,456 s each on 16 vCPUs (AMD EPYC, Intel Xeon).", "a search for a fragment's poses with the learned potential PET-MAD (105 atoms): 197 s on 16 vCPUs (AMD EPYC).", "a search for a fragment's poses among spectators with the learned potential PET-MAD (147 atoms): 2,166 s on 16 vCPUs (Intel Xeon).", "a search for a step's saddles with the learned potential PET-MAD (147 atoms): 910 s on 16 vCPUs (AMD EPYC).", "rev-vdW-DF2 search for a saddle and its ends in our DFT code, with the learned potential PET-MAD choosing the steps, 3 runs (147 atoms): 626 to 2,471 s each on 16 vCPUs (AMD EPYC).", "r²SCAN+rVV10 single point on a slab in our DFT code, with a search for lower electronic states, 2 runs (142 to 147 atoms): 417 to 800 s each on 16 vCPUs (AMD EPYC, Intel Xeon).", "optB88-vdW single point on a slab in our DFT code, with a search for lower electronic states, 2 runs (142 to 147 atoms): 172 to 281 s each on 16 vCPUs (AMD EPYC, Intel Xeon).", "RPBE single point on a slab in our DFT code, with a search for lower electronic states, 2 runs (142 to 147 atoms): 105 to 133 s each on 16 vCPUs (AMD EPYC).", "rev-vdW-DF2 force constants of an adsorbate by finite differences in our DFT code (147 atoms): 1,103 s on 16 vCPUs (AMD EPYC)."]}